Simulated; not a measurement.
{"formula": "ScPtGaGe", "space_group": "Amm2", "property": "optical response and colour of a metal", "method": {"name": "r²SCAN", "program": "dft", "known_error": "In our tests on 21 metals, its reflectance near 633 nm missed the measured one by 4 percentage points in the median, but by 19 to 28 in copper, TiN and AuAl₂, and in an earlier test by 38 in VN."}, "notes": ["The spectrum is that of independent particles, without local fields or spin–orbit coupling. The free electrons' damping isn't calculated, but taken as 0.1 eV. The transitions between bands are smeared by 0.1 eV, and their lifetimes, which would smooth peaks and dips, are left out.", "A reflectance is a flat surface's at normal incidence, and the colour is that of its mirror reflection in daylight. They and ε are means over polarisations. The film is free-standing and has that mean ε, and the sunlight is AM1.5G. The sphere is far smaller than the wavelength, and a value for a range is a mean over photon energy.", "The lowest plasmon is taken as the first energy at which ε₁ rises through zero with an ε₂ under 2, or under 5 if that zero is sharp. The strongest peak of energy loss can lie far higher. Over 8 eV ε₁ often grazes zero, so the plasmon can be many eV wide, and another zero could have counted. Its energy hasn't been tested against measurement."], "structure": {"cell": {"a": 6.518, "b": 4.217, "c": 9.851}, "sites": [["Sc", "2a", 0, 0, 0], ["Sc", "2b", 0.5, 0, 0.1647], ["Pt", "2a", 0, 0, 0.2837], ["Pt", "2b", 0.5, 0, 0.8772], ["Ga", "4c", 0.2015, 0, 0.7092], ["Ge", "4c", 0.2927, 0, 0.4581]], "relaxed_in": "r²SCAN", "starting_structure": "a calculated one from the Open Quantum Materials Database"}, "values": {"unscreened_plasma_energy_of_free_electrons_eV": 3.75, "least_unscreened_plasma_energy_over_polarisations_eV": 3.39, "polarisation_of_plasmon_and_onset": "along c", "lowest_plasmon_eV": 16.31, "interband_onset_eV": null, "reflectance_percent": {"450 nm": 51, "550 nm": 53, "633 nm": 55, "650 nm": 56}, "permittivity_at_633_nm": {"ε1": 1.2, "ε2": 24}, "interband_ε2": {"0.5 eV": 38, "0.75 eV": 27, "1 eV": 25, "1.25 eV": 31, "1.5 eV": 29, "2 eV": 23, "3 eV": 16, "5 eV": 9.9}, "colour_CIELAB": {"L*": 78, "a*": 2, "b*": 2, "C*": 2}, "sunlight_absorbed_by_an_opaque_piece_percent": 45, "daylight_through_a_10_nm_film_percent": 22, "width_of_hyperbolic_range_eV": 0.0, "absorption_of_a_small_sphere_in_water_um2_per_um3": {"400 to 700 nm": 13, "700 to 1350 nm": 4.2}, "mean_interband_ε2_from_800_to_2500_nm": 29}, "ground_state": {"method": "r²SCAN", "program": "dft", "energy_above_hull_meV_per_atom": 70, "magnetic_order": "none"}, "notes_on_the_results": {"notes": ["The free electrons' plasma energy is 3.75 eV (3.4 along a, 3.7 along b and 4.1 along c). The plasmon is given for light polarised along c, where the crystal conducts best. That polarisation's ε₁ first rises through zero at 0.79 eV, but with an ε₂ of 26 that is too damped to count as a plasmon. The lowest zero that is sharp, or has little loss, is the plasmon at 16.31 eV.", "Up to 8 eV, the mean ε₂ of the transitions between bands has a local peak of 32 at 1.3 eV. For light polarised along c, the ε₂ of the transitions between bands is already over 1 at 0.3 eV, the lowest energy that is looked at, so no onset is given. A clear window, in which it stays under 1 just above the plasmon, is looked for only where the plasmon lies under 5 eV.", "At 633 nm, by axis, ε is −0.02 + 26i along a, 6.5 + 19i along b and −2.8 + 26i along c. Depending on the polarisation, it reflects 58% along a, 48% along b and 60% along c, a contrast of 12 points.", "The absorption of a small sphere of it in water has no strong, clear peak between 0.5 and 5 eV, but rises to 52 μm² per μm³ by 5 eV. The sphere's plasmon needs ε₁ near −3.5 and a small ε₂.", "From 1.80 eV to 4.29 eV, ε₁ is negative for one polarisation and positive for another, and that is the widest of several such stretches. But to count as hyperbolic it has to be larger in size than ε₂ in both, and no such range is 0.05 eV wide. Within that stretch it comes nearest at 3.98 eV, where ε is −3.5 + 14i along a, 3.8 + 15i along b and 0.08 + 8.7i along c."]}, "run_times": {"this_property": ["r²SCAN single point with independent-particle optics (8 atoms, 480 k-points, 240-point k-mesh for the optics, 118 bands, k·p interpolation between the k-points): 3.7 min on 4 vCPUs (Intel Xeon)."]}}